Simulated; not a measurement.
{"formula": "Mo2C", "space_group": "P-31m", "property": "phonon spectrum", "method": {"name": "harmonic phonons by finite displacements in r²SCAN", "program": "The DFT code for the forces and phonopy 4.13 for the interpolation, with our own scripts for the force constants and sums", "known_error": "In our tests on crystals that r²SCAN makes metals without moments, the entropy at 298 K was typically 2% from the measured one and at worst 13% too low (13 crystals), the highest optical frequency at Γ, without any longitudinal shift, typically 4% and at worst 14% (14), and the zone's boundary wasn't tested."}, "notes": ["The force constants are from frozen waves at 8 distinct wavevectors, on a superlattice that is at least 14 Å across.", "The electrons are smeared by 0.15 eV, which weakens any anomaly that comes from the Fermi surface.", "The sums over the modes are given whether or not the crystal survives to each temperature, and leave out anharmonicity, thermal expansion and the electrons' part.", "The k-points can move a metal's low modes far: in our tests a denser mesh raised one by half in one metal, and made a large imaginary one real in another.", "An instability that the Fermi surface causes between the calculated wavevectors could be missed, as could a weak one to a uniform strain.", "The Debye temperature is that of a Debye spectrum with the same mean frequency, and can lie far from the usual one, which rests on the sound waves.", "The dispersion's lines are in the reciprocal axes of the conventional cell, and run from Γ up to the wave that doubles the primitive cell. A point with * is interpolated, which is least sure for the lowest branches, and can make a real mode imaginary."], "structure": {"cell": {"a": 5.214, "c": 4.756}, "sites": [["Mo", "6k", 0.3333, 0, 0.2485], ["C", "1a", 0, 0, 0], ["C", "2d", "1/3", "2/3", 0.5]], "relaxed_in": "r²SCAN", "starting_structure": "a calculated one from the Open Quantum Materials Database"}, "values": {"has_imaginary_modes": false, "highest_frequency_cm-1": 687, "optical_frequencies_at_gamma_cm-1": [126, 126, 150, 150, 170, 177, 177, 182, 182, 202, 202, 208, 208, 247, 319, 583, 608, 608, 610, 624, 654, 654, 667, 667], "frequencies_at_zone_boundary_cm-1": {"A": [101, 101, 102, 102, 156, 157, 161, 161, 182, 183, 183, 208, 208, 216, 216, 245, 256, 257, 563, 581, 605, 605, 605, 618, 618, 676, 676], "L": [111, 112, 119, 122, 136, 140, 143, 154, 164, 167, 174, 184, 186, 192, 206, 258, 262, 270, 589, 595, 605, 629, 635, 637, 649, 667, 672], "M": [117, 125, 130, 133, 137, 143, 150, 159, 175, 177, 185, 194, 194, 199, 199, 216, 258, 276, 582, 587, 601, 620, 624, 626, 643, 663, 687]}, "dispersion_cm-1": {"(ζ, 0, 0)": {"ζ = 0": [0, 0, 0, 126, 126, 151, 151, 170, 177, 177, 182, 182, 202, 202, 208, 208, 247, 319, 583, 608, 608, 610, 623, 654, 654, 667, 667], "ζ = 1/4*": [74, 79, 122, 125, 133, 151, 152, 159, 166, 179, 183, 185, 196, 204, 206, 211, 239, 305, 587, 594, 605, 612, 621, 638, 648, 668, 678], "ζ = 1/2": [117, 125, 130, 133, 137, 143, 150, 159, 175, 177, 185, 194, 194, 199, 199, 216, 258, 276, 582, 587, 601, 620, 624, 626, 643, 663, 687]}, "(ζ, ζ, 0)": {"ζ = 0": [0, 0, 0, 126, 126, 151, 151, 170, 177, 177, 182, 182, 202, 202, 208, 208, 247, 319, 583, 608, 608, 610, 623, 654, 654, 667, 667], "ζ = 1/3*": [120, 122, 122, 131, 144, 144, 151, 170, 182, 182, 187, 187, 191, 196, 196, 257, 257, 257, 586, 586, 601, 613, 613, 623, 660, 674, 674], "ζ = 1/2": [117, 125, 130, 133, 137, 143, 150, 159, 175, 177, 185, 194, 194, 199, 199, 216, 258, 276, 582, 587, 601, 620, 624, 626, 643, 663, 687]}, "(0, 0, ζ)": {"ζ = 0": [0, 0, 0, 126, 126, 151, 151, 170, 177, 177, 182, 182, 202, 202, 208, 208, 247, 319, 583, 608, 608, 610, 623, 654, 654, 667, 667], "ζ = 1/4*": [58, 58, 110, 116, 116, 158, 158, 158, 180, 180, 183, 200, 200, 203, 215, 215, 250, 299, 573, 595, 602, 602, 611, 633, 633, 675, 675], "ζ = 1/2": [101, 101, 102, 102, 156, 157, 161, 161, 182, 183, 183, 208, 208, 216, 216, 245, 256, 257, 563, 581, 605, 605, 605, 618, 618, 676, 676]}}, "density_of_states": {"bin_width_cm-1": 40, "percent_of_modes": [0, 1, 9, 17, 24, 7, 7, 2, 0, 0, 0, 0, 0, 0, 7, 15, 11, 0]}, "mean_frequency_cm-1": 324, "mean_frequency_by_element_cm-1": {"Mo": 184, "C": 604}, "debye_temperature_of_the_mean_frequency_K": 622, "widest_gap_cm-1": 244, "branch_groups": [{"branches": 18, "range_cm-1": [0, 319], "kinetic_energy_percent": {"Mo": 97}}, {"branches": 9, "range_cm-1": [563, 687], "kinetic_energy_percent": {"C": 95}}], "zero_point_energy_meV_per_atom": 60.3, "vibrational_free_energy_meV_per_atom": {"50 K": 60, "100 K": 58, "200 K": 47, "298 K": 28, "600 K": -69, "1000 K": -253}, "vibrational_entropy_J_per_K_mol_atoms": {"50 K": 1.2, "100 K": 6.0, "200 K": 15.3, "298 K": 22.6, "600 K": 37.8, "1000 K": 50.0}, "isochoric_heat_capacity_J_per_K_mol_atoms": {"50 K": 3.7, "100 K": 10.3, "200 K": 16.5, "298 K": 19.7, "600 K": 23.3, "1000 K": 24.3}, "isochoric_specific_heat_at_298_K_J_per_g_K": 0.29, "mean_on_site_force_constant_N_per_m": {"Mo": 234, "C": 266}, "rms_displacement_along_one_axis_at_298_K_Å": {"Mo": 0.059, "C": 0.063}, "rms_displacement_along_one_axis_at_0_K_Å": {"Mo": 0.033, "C": 0.051}, "rms_displacement_by_axis_at_298_K_Å": {"Mo": {"c": 0.058, "perpendicular to c": 0.059}, "C": {"c": 0.067, "perpendicular to c": 0.061}}}, "measured": ["Measured on Mo2C (α-Mo2C, orthorhombic, carbon ordered, Pbcn): Debye temperature 473 K (calorimetric).", "Measured on MoC0.5 (alloy, β): Debye temperature 492 K (calorimetric, computed per mole of metal atoms, not per mole of all atoms, low-temperature specific heat).", "Measured on Mo2C (Pbcn): Debye temperature 559 K (polycrystal, from elastic constants, ultrasonic pulse-echo).", "Measured on Mo2C (phase not stated): heat capacity 14.55 cal/(mol K) (293 K).", "Measured on Mo2C (phase not stated): heat capacity 60.18 J/(mol K) (298.15 K).", "Measured on Mo2C (phase not stated): heat capacity 14.1 cal/(mol K) (298 K).", "Measured on Mo2C (phase not stated): standard entropy 65.86 J/(mol K).", "Measured on Mo2C (orthorhombic, Pbcn): standard entropy 65.8 J/(mol K) (298 K)."], "ground_state": {"method": "r²SCAN", "program": "dft", "energy_above_hull_meV_per_atom": 19, "magnetic_order": "none"}, "notes_on_the_results": {"notes": ["The zone's boundary is listed only where a wave doubles the cell. The softest mode there has 98% of its kinetic energy on Mo, and moves the atoms mostly perpendicular to c. Mo moves furthest.", "The remaining notes are on the crystal's structure and ground state.", "The crystal lies 19 meV per atom above another structure of this formula, one from the Materials Project in space group Pbcn."]}, "run_times": {"this_property": ["r²SCAN single point (9 atoms, 1,200 k-points): 19 s on 4 vCPUs (AMD EPYC).", "r²SCAN single point, 54 runs: from 27 s (9 atoms, 1,200 k-points) to 5.5 min (54 atoms, 200 k-points) on 16 vCPUs (AMD EPYC), summing to 2.0 h.", "phonopy, phonon spectrum and thermal properties from given force constants (9 atoms): 3 s on 4 vCPUs (Intel Xeon).", "phonopy, phonon density of states from given force constants (9 atoms): 2 s on 4 vCPUs (Intel Xeon).", "phonopy, phonon dispersion from given force constants (9 atoms): 2 s on 4 vCPUs (Intel Xeon).", "Together these used 33 vCPU-hours."]}}